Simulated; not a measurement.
{"formula": "Cu5ScS4", "space_group": "Immm", "property": "elastic stiffness", "method": {"name": "r²SCAN, from the stresses under small strains with the atoms relaxed, at 0 K", "program": "dft", "known_error": "In our tests of r²SCAN on semiconductors and insulators without moments, the bulk modulus was typically 6% from the measured one (167 crystals), and the shear modulus 4%, mostly too high (57)."}, "notes": ["The remaining notes are on the crystal's structure and ground state.", "r²SCAN puts Cu's and Ag's filled d levels too high, so such a compound's gap is typically 0.6 to 1.1 eV too narrow, and can close."], "caution": "Some of these results are doubtful; see the notes after them.", "structure": {"cell": {"a": 3.73, "b": 6.817, "c": 12.391}, "sites": [["Cu", "2a", 0, 0, 0], ["Cu", "8l", 0, 0.2122, 0.3185], ["Sc", "2d", 0.5, 0, 0.5], ["S", "4h", 0, 0.2693, 0.5], ["S", "4j", 0.5, 0, 0.2846]], "relaxed_in": "r²SCAN", "starting_structure": "a calculated one from the Alexandria database"}, "values": {"bulk_modulus_GPa": null, "shear_modulus_GPa": null, "young_modulus_GPa": null, "poisson_ratio": null, "elastically_stable": null, "elastic_constants_GPa": null, "density_g_per_cm3": 5.17}, "ground_state": {"method": "r²SCAN", "program": "dft", "energy_above_hull_meV_per_atom": 97, "magnetic_order": "none"}, "notes_on_the_results": {"notes": ["Two cells with opposite strains lie on average 0.07 meV per atom lower than they would if their stress were linear in the strain, so the stresses give no reliable elastic constants. That happens where the structure is a shallow saddle at 0 K, so that a small strain of either sign tips its atoms off their places.", "A linear fit to the stresses all the same gives, in GPa, C₁₁ = 167, C₁₂ = 80.3, C₁₃ = 56.4, C₂₂ = 168, C₂₃ = 59.0, C₃₃ = 155, C₄₄ = 23.3, C₅₅ = 21.6, C₆₆ = −60.0 (atoms relaxed under strains of about 1%, x along a and y in the plane of a and b). By those the crystal would be mechanically unstable, but such a fit can't show that it is. These numbers may be far off, and don't count as results."]}, "run_times": {"this_property": ["r²SCAN relaxation in a fixed cell for the elastic constants, 7 runs (10 atoms, 432 k-points): from 14 s (4 steps) to 30 s (5 steps) on 16 vCPUs (AMD EPYC), summing to 2.6 min.", "r²SCAN single point for the elastic constants (10 atoms, 432 k-points): 17 s on 4 vCPUs (AMD EPYC).", "Together these used 43 vCPU-minutes."]}}